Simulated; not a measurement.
{"formula": "SrAgRhF6", "space_group": "P312", "property": "band gap under pressure", "method": {"name": "r²SCAN, from cells of slightly less and more volume with the shape and atoms relaxed, at 0 K", "program": "dft", "known_error": "In our tests of r²SCAN on nine mostly stiff crystals without moments, the gap's dE/d ln V was on average 1.0 eV from the measured one and its dE/dP 7 meV per GPa, though a soft crystal's error per GPa can be many times that."}, "notes": ["The remaining notes are on the crystal's structure and ground state.", "r²SCAN puts Cu's and Ag's filled d levels too high, so such a compound's gap is typically 1 to 2 eV too narrow, and can close."], "caution": "Some of these results are doubtful; see the notes after them.", "structure": {"cell": {"a": 5.774, "c": 4.96}, "sites": [["Ag", "1a", 0, 0, 0], ["Sr", "1d", "1/3", "2/3", 0.5], ["Rh", "1e", "2/3", "1/3", 0], ["F", "6l", 0.3882, 0.0447, 0.7728]], "relaxed_in": "r²SCAN", "starting_structure": "a calculated one from the Alexandria database"}, "values": {"gap_slope_with_pressure_meV_per_GPa": 1.3, "gap_slope_with_log_volume_eV": -0.07, "least_direct_gap_slope_with_log_volume_eV": -0.26, "hydrostatic_bulk_modulus_GPa": 55.8}, "ground_state": {"method": "r²SCAN", "program": "dft", "energy_above_hull_meV_per_atom": 49, "band_gap_eV": 2.5, "magnetic_order": "none"}, "notes_on_the_results": {"notes": ["With 2% less and more volume (steps of 0.02 in ln V), and the shape and atoms relaxed, the pressure changes by +1.15 and −1.09 GPa, which is a bulk modulus of 55.8 GPa. Each 1% of volume changes a by 0.08% and c by 0.85%.", "The r²SCAN gap changes by 0 meV when squeezed and by −2 meV when stretched, so dE/d ln V is −0.07 eV and dE/dP is 1.3 meV per GPa. The two sides differ, so that slope is rough.", "The least direct gap changes by +5 meV when squeezed and by −6 meV when stretched, so its dE/d ln V is −0.26 eV and its dE/dP is 4.7 meV per GPa.", "A slope of under 1 eV in the volume is within the method's error, so even its sign is unsure."]}, "run_times": {"this_property": ["r²SCAN relaxation in a fixed cell, 7 runs (9 atoms, 324 k-points): from 5 s (1 step) to 15 s (4 steps) on 16 vCPUs (AMD EPYC), summing to 59 s.", "r²SCAN single point with band energies, 3 runs (9 atoms, 80 k-points, bands at 41 k-points): 10 to 11 s each on 4 vCPUs (AMD EPYC), summing to 32 s.", "Together these used 18 vCPU-minutes."]}}